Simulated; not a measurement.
{"formula": "CoFe2(PO4)3", "space_group": "R-3c", "property": "infrared spectrum", "method": {"name": "r²SCAN+U (U = 2.3 eV on Co and 2.5 eV on Fe), from the harmonic vibrations at Γ and the Born charges, with those charges from Berry phases, and with the electronic permittivity in HSE06", "program": "dft", "known_error": "In our tests of r²SCAN on 200 measured infrared and Raman lines of 41 crystals, half of the frequencies were within 1.6% and nine in ten within 7%, soft ones worst, but no intensity was compared with a measurement; none of those tests was on a magnet."}, "notes": ["In our tests HSE06's electronic permittivity was 5% below the measured one in MnO, and 7 to 25% below PBEsol+U's in four oxides.", "By symmetry, the optical modes are 8A1g + 17Eg, seen in Raman spectra alone; 9A2u + 18Eu, seen in infrared spectra alone; and 9A1u + 9A2g, seen in neither.", "Only a few kinds of bond are examined in naming a mode's motion, so it may also stretch others.", "The magnetic order has less symmetry than the atoms, and the modes are averaged over its domains, so any splitting that it causes is left out.", "The lines are at their harmonic, transverse frequencies. Stability away from Γ wasn't calculated. Intensities are areas, averaged over directions and for a mole of the formula as it's written. A relative one has the largest as 100, and is null where symmetry forbids the line. Brackets give the direction of the field that is absorbed. Only the main shares of the kinetic energy are given.", "The remaining notes are on the crystal's structure and ground state.", "In our tests on oxides, the gap in r²SCAN with a U missed measured ones by 0.5 eV on average, and was about as often too wide as too narrow.", "r²SCAN+U can choose the wrong magnetic order, or give one to a crystal that really has none."], "caution": "The crystal's structure or ground state is in some doubt; see the notes after the results.", "values": {"infrared_active_lines": 27, "strongest_line_cm-1": 883, "its_intensity_km_per_mol": 5716, "total_intensity_km_per_mol": 24559, "highest_polar_longitudinal_frequency_cm-1": 1275, "lines": [{"frequency_cm-1": 61, "symmetry": "Eg", "relative_intensity": null, "raman_active": true, "kinetic_energy": "O 86%"}, {"frequency_cm-1": 89, "symmetry": "Eu (⊥ c)", "relative_intensity": 0, "raman_active": false, "kinetic_energy": "O 83%, P 15%"}, {"frequency_cm-1": 107, "symmetry": "A1u", "relative_intensity": null, "raman_active": false, "kinetic_energy": "O 54%, Co 22%, Fe 21%"}, {"frequency_cm-1": 121, "symmetry": "A2g", "relative_intensity": null, "raman_active": false, "kinetic_energy": "O 94%", "motion": "turns PO₄ groups"}, {"frequency_cm-1": 134, "symmetry": "Eg", "relative_intensity": null, "raman_active": true, "kinetic_energy": "Fe 43%, O 39%, P 17%"}, {"frequency_cm-1": 144, "symmetry": "Eu (⊥ c)", "relative_intensity": 0, "raman_active": false, "kinetic_energy": "Co 72%"}, {"frequency_cm-1": 146, "symmetry": "A2u (∥ c)", "relative_intensity": 0, "raman_active": false, "kinetic_energy": "O 98%", "motion": "turns PO₄ groups"}, {"frequency_cm-1": 151, "symmetry": "Eu (⊥ c)", "relative_intensity": 0, "raman_active": false, "kinetic_energy": "Fe 52%, O 30%"}, {"frequency_cm-1": 170, "symmetry": "A2g", "relative_intensity": null, "raman_active": false, "kinetic_energy": "O 76%, P 16%"}, {"frequency_cm-1": 173, "symmetry": "Eu (⊥ c)", "relative_intensity": 6, "raman_active": false, "kinetic_energy": "Co 61%, O 34%"}, {"frequency_cm-1": 175, "symmetry": "Eg", "relative_intensity": null, "raman_active": true, "kinetic_energy": "O 61%, Fe 31%"}, {"frequency_cm-1": 179, "symmetry": "A1g", "relative_intensity": null, "raman_active": true, "kinetic_energy": "Fe 44%, O 40%, P 16%"}, {"frequency_cm-1": 185, "symmetry": "A1u", "relative_intensity": null, "raman_active": false, "kinetic_energy": "O 60%, Co 18%, Fe 16%"}, {"frequency_cm-1": 187, "symmetry": "A2u (∥ c)", "relative_intensity": 13, "raman_active": false, "kinetic_energy": "O 52%, Co 29%"}, {"frequency_cm-1": 203, "symmetry": "A2u (∥ c)", "relative_intensity": 1, "raman_active": false, "kinetic_energy": "O 74%, P 21%", "motion": "shifts PO₄ groups"}, {"frequency_cm-1": 213, "symmetry": "Eg", "relative_intensity": null, "raman_active": true, "kinetic_energy": "O 64%, Fe 29%"}, {"frequency_cm-1": 226, "symmetry": "Eu (⊥ c)", "relative_intensity": 2, "raman_active": false, "kinetic_energy": "O 83%"}, {"frequency_cm-1": 231, "symmetry": "Eu (⊥ c)", "relative_intensity": 0, "raman_active": false, "kinetic_energy": "O 66%, Co 19%"}, {"frequency_cm-1": 236, "symmetry": "A2g", "relative_intensity": null, "raman_active": false, "kinetic_energy": "Fe 79%, O 20%"}, {"frequency_cm-1": 241, "symmetry": "Eg", "relative_intensity": null, "raman_active": true, "kinetic_energy": "O 79%"}, {"frequency_cm-1": 263, "symmetry": "A1g", "relative_intensity": null, "raman_active": true, "kinetic_energy": "O 83%, Fe 16%", "motion": "turns PO₄ groups"}, {"frequency_cm-1": 267, "symmetry": "A2u (∥ c)", "relative_intensity": 4, "raman_active": false, "kinetic_energy": "Co 51%, O 27%, Fe 20%"}, {"frequency_cm-1": 267, "symmetry": "Eg", "relative_intensity": null, "raman_active": true, "kinetic_energy": "O 85%", "motion": "turns PO₄ groups"}, {"frequency_cm-1": 269, "symmetry": "A1u", "relative_intensity": null, "raman_active": false, "kinetic_energy": "O 68%, Co 22%"}, {"frequency_cm-1": 273, "symmetry": "Eu (⊥ c)", "relative_intensity": 17, "raman_active": false, "kinetic_energy": "O 73%"}, {"frequency_cm-1": 289, "symmetry": "A2g", "relative_intensity": null, "raman_active": false, "kinetic_energy": "O 67%, P 31%", "motion": "shifts PO₄ groups"}, {"frequency_cm-1": 292, "symmetry": "A1g", "relative_intensity": null, "raman_active": true, "kinetic_energy": "O 70%, Fe 26%"}, {"frequency_cm-1": 305, "symmetry": "Eg", "relative_intensity": null, "raman_active": true, "kinetic_energy": "O 58%, Fe 39%", "motion": "stretches Fe–O"}, {"frequency_cm-1": 333, "symmetry": "Eg", "relative_intensity": null, "raman_active": true, "kinetic_energy": "O 72%, Fe 17%"}, {"frequency_cm-1": 335, "symmetry": "Eu (⊥ c)", "relative_intensity": 17, "raman_active": false, "kinetic_energy": "O 58%, Fe 36%"}, {"frequency_cm-1": 345, "symmetry": "Eu (⊥ c)", "relative_intensity": 15, "raman_active": false, "kinetic_energy": "O 65%, Fe 28%"}, {"frequency_cm-1": 347, "symmetry": "A1u", "relative_intensity": null, "raman_active": false, "kinetic_energy": "Fe 58%, Co 34%"}, {"frequency_cm-1": 348, "symmetry": "A2u (∥ c)", "relative_intensity": 24, "raman_active": false, "kinetic_energy": "O 62%, Fe 35%", "motion": "stretches Fe–O"}, {"frequency_cm-1": 375, "symmetry": "A2g", "relative_intensity": null, "raman_active": false, "kinetic_energy": "O 83%"}, {"frequency_cm-1": 380, "symmetry": "Eu (⊥ c)", "relative_intensity": 15, "raman_active": false, "kinetic_energy": "O 92%", "motion": "bends PO₄ groups"}, {"frequency_cm-1": 413, "symmetry": "Eg", "relative_intensity": null, "raman_active": true, "kinetic_energy": "O 94%", "motion": "bends PO₄ groups"}, {"frequency_cm-1": 423, "symmetry": "A1u", "relative_intensity": null, "raman_active": false, "kinetic_energy": "O 87%", "motion": "bends PO₄ groups"}, {"frequency_cm-1": 434, "symmetry": "Eg", "relative_intensity": null, "raman_active": true, "kinetic_energy": "O 86%", "motion": "bends PO₄ groups"}, {"frequency_cm-1": 449, "symmetry": "A1g", "relative_intensity": null, "raman_active": true, "kinetic_energy": "O 89%", "motion": "bends PO₄ groups"}, {"frequency_cm-1": 453, "symmetry": "Eu (⊥ c)", "relative_intensity": 1, "raman_active": false, "kinetic_energy": "O 99%", "motion": "bends PO₄ groups"}, {"frequency_cm-1": 467, "symmetry": "A1u", "relative_intensity": null, "raman_active": false, "kinetic_energy": "O 96%", "motion": "bends PO₄ groups"}, {"frequency_cm-1": 474, "symmetry": "A1g", "relative_intensity": null, "raman_active": true, "kinetic_energy": "O 97%", "motion": "bends PO₄ groups"}, {"frequency_cm-1": 519, "symmetry": "Eg", "relative_intensity": null, "raman_active": true, "kinetic_energy": "O 64%, P 35%", "motion": "bends PO₄ groups"}, {"frequency_cm-1": 524, "symmetry": "Eu (⊥ c)", "relative_intensity": 3, "raman_active": false, "kinetic_energy": "O 58%, P 38%", "motion": "bends PO₄ groups"}, {"frequency_cm-1": 530, "symmetry": "Eg", "relative_intensity": null, "raman_active": true, "kinetic_energy": "O 64%, P 32%", "motion": "bends PO₄ groups"}, {"frequency_cm-1": 534, "symmetry": "A2u (∥ c)", "relative_intensity": 0, "raman_active": false, "kinetic_energy": "O 47%, P 45%", "motion": "bends PO₄ groups"}, {"frequency_cm-1": 537, "symmetry": "A2g", "relative_intensity": null, "raman_active": false, "kinetic_energy": "O 61%, P 39%", "motion": "bends PO₄ groups"}, {"frequency_cm-1": 537, "symmetry": "Eu (⊥ c)", "relative_intensity": 2, "raman_active": false, "kinetic_energy": "O 57%, P 37%", "motion": "bends PO₄ groups"}, {"frequency_cm-1": 546, "symmetry": "A1u", "relative_intensity": null, "raman_active": false, "kinetic_energy": "O 63%, P 35%", "motion": "bends PO₄ groups"}, {"frequency_cm-1": 547, "symmetry": "A1g", "relative_intensity": null, "raman_active": true, "kinetic_energy": "O 56%, P 38%", "motion": "bends PO₄ groups"}, {"frequency_cm-1": 598, "symmetry": "Eg", "relative_intensity": null, "raman_active": true, "kinetic_energy": "O 61%, P 31%", "motion": "bends PO₄ groups"}, {"frequency_cm-1": 619, "symmetry": "A2u (∥ c)", "relative_intensity": 14, "raman_active": false, "kinetic_energy": "O 63%, P 36%", "motion": "bends PO₄ groups"}, {"frequency_cm-1": 640, "symmetry": "Eu (⊥ c)", "relative_intensity": 0, "raman_active": false, "kinetic_energy": "O 65%, P 29%", "motion": "bends PO₄ groups"}, {"frequency_cm-1": 658, "symmetry": "A2g", "relative_intensity": null, "raman_active": false, "kinetic_energy": "O 70%, P 23%", "motion": "bends PO₄ groups"}, {"frequency_cm-1": 869, "symmetry": "Eg", "relative_intensity": null, "raman_active": true, "kinetic_energy": "O 64%, P 36%", "motion": "stretches P–O antisymmetrically"}, {"frequency_cm-1": 883, "symmetry": "Eu (⊥ c)", "relative_intensity": 100, "raman_active": false, "kinetic_energy": "O 62%, P 37%", "motion": "stretches P–O antisymmetrically"}, {"frequency_cm-1": 930, "symmetry": "Eu (⊥ c)", "relative_intensity": 46, "raman_active": false, "kinetic_energy": "O 77%, P 23%", "motion": "stretches P–O"}, {"frequency_cm-1": 932, "symmetry": "Eg", "relative_intensity": null, "raman_active": true, "kinetic_energy": "O 72%, P 27%", "motion": "stretches P–O"}, {"frequency_cm-1": 941, "symmetry": "A2u (∥ c)", "relative_intensity": 2, "raman_active": false, "kinetic_energy": "O 70%, P 30%", "motion": "stretches P–O antisymmetrically"}, {"frequency_cm-1": 985, "symmetry": "A1g", "relative_intensity": null, "raman_active": true, "kinetic_energy": "O 83%, P 16%", "motion": "stretches P–O"}, {"frequency_cm-1": 989, "symmetry": "A1u", "relative_intensity": null, "raman_active": false, "kinetic_energy": "O 90%", "motion": "stretches P–O"}, {"frequency_cm-1": 1013, "symmetry": "A2g", "relative_intensity": null, "raman_active": false, "kinetic_energy": "O 66%, P 34%", "motion": "stretches P–O antisymmetrically"}, {"frequency_cm-1": 1048, "symmetry": "Eg", "relative_intensity": null, "raman_active": true, "kinetic_energy": "O 87%", "motion": "stretches P–O"}, {"frequency_cm-1": 1075, "symmetry": "Eu (⊥ c)", "relative_intensity": 73, "raman_active": false, "kinetic_energy": "O 84%, P 16%", "motion": "stretches P–O"}, {"frequency_cm-1": 1094, "symmetry": "Eg", "relative_intensity": null, "raman_active": true, "kinetic_energy": "O 63%, P 37%", "motion": "stretches P–O antisymmetrically"}, {"frequency_cm-1": 1097, "symmetry": "A1g", "relative_intensity": null, "raman_active": true, "kinetic_energy": "O 81%, P 19%", "motion": "stretches P–O"}, {"frequency_cm-1": 1098, "symmetry": "Eu (⊥ c)", "relative_intensity": 0, "raman_active": false, "kinetic_energy": "O 63%, P 37%", "motion": "stretches P–O antisymmetrically"}, {"frequency_cm-1": 1144, "symmetry": "A1u", "relative_intensity": null, "raman_active": false, "kinetic_energy": "O 74%, P 26%", "motion": "stretches P–O antisymmetrically"}, {"frequency_cm-1": 1173, "symmetry": "A2u (∥ c)", "relative_intensity": 71, "raman_active": false, "kinetic_energy": "O 66%, P 34%", "motion": "stretches P–O antisymmetrically"}, {"frequency_cm-1": 1193, "symmetry": "A2g", "relative_intensity": null, "raman_active": false, "kinetic_energy": "O 64%, P 36%", "motion": "stretches P–O antisymmetrically"}]}, "structure": {"cell": {"a": 8.566, "c": 20.042}, "sites": [["Co", "6b", 0, 0, 0], ["Fe", "12c", 0, 0, 0.1457], ["P", "18e", 0.2983, 0, 0.25], ["O", "36f", 0.0099, 0.177, 0.9285], ["O", "36f", 0.0128, 0.2053, 0.3121]], "relaxed_in": "r²SCAN+U (U = 2.3 eV on Co and 2.5 eV on Fe)", "starting_structure": "a calculated one from the Alexandria database"}, "ground_state": {"method": "r²SCAN+U", "program": "dft", "energy_above_hull_meV_per_atom": 60, "magnetic_order": "antiferromagnetic", "kind_of_order_is_decided_in_this_method": false}, "notes_on_the_results": {"notes": ["The Born charges, as means over directions and each element's atoms, are 4.16 for Co, 3.98 for Fe, 4.93 for P and −2.24 for O. A line's dipole needn't follow from the mean Born charges, since their principal values run from 3.35 to 5.78 for Co, from 3.56 to 5.96 for P and from −4.06 to −1.10 for O.", "The remaining notes are on the crystal's structure and ground state.", "The magnetic order is undecided, since the runs disagree on how the lowest states rank.", "Against the structure on which the magnetic orders were first compared, the lowest one's relaxation strains the crystal by up to 2.2% and shifts atoms by up to 0.09 Å."]}, "run_times": {"this_property": ["r²SCAN+U finite-difference Γ-point phonons with their ground state (36 atoms, 105 k-points, spin-polarised): 4.8 h on 16 vCPUs (Intel Xeon).", "r²SCAN+U single point with Berry-phase polarisation, 55 runs (36 atoms, 5×5×5 k-mesh, spin-polarised): 72 s to 9.2 min each on 16 vCPUs, summing to 3.7 h.", "HSE06 single point (36 atoms, 24 k-points, spin-polarised): 33 min on 16 vCPUs (Intel Xeon).", "HSE06 DFPT permittivity and Born charges with their ground state (36 atoms, 24 k-points, further k-points of its own for the field's response, spin-polarised): 26 min on 32 vCPUs (Intel Xeon).", "Together these used 158 vCPU-hours."]}}